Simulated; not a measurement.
{"material": "amorphous SiO₂/largely crystalline HfO₂ with an oxide layer of 75% Al and 25% Ca", "family": "dipole layers between amorphous silica and largely crystalline hafnia", "design": {"dopant": "Ca", "codopant": "Al", "share": 75}, "added_cations_1e14_per_cm2": {"Al": 5.44, "Ca": 1.81}, "method": "Learned potentials made this structure. NEP89 quenched the two films, and PET-MAD relaxed them, and then, with every mass set to 25 u, melted the middle of the stack at 5000 K, held it at 3200 K for 4.5 ps, cooled it to 1400 K in 9 ps and then to 100 K, and relaxed it. r²SCAN at 500 eV (PAW, Γ point, dipole correction) then relaxed it for up to 12 steps, towards 0.12 eV/Å. Atoms tagged 0 stayed where the potentials put them, and those tagged 2 moved as one body. The undoped stacks' and crystalline oxides' values were calculated beforehand in the DFT code, with the same PAW files. A threshold shift is the vacuum step of a blank, which is the same stack with a layer of HfO₂, less this stack's.", "check_against_measurements": "This method missed its check: for six elements, differences between mean shifts were 0.32 V off, where 0.25 was allowed and predicting no change gives 0.44. That supports a large change's direction, and not its size. The other quantities are unchecked. Measured with Al alone, in other stacks: +40 mV for each 10¹⁴/cm² (Suarez-Segovia et al., IEEE Electron Device Letters), and +0.12 V for 0.56 nm of its oxide (Zheng et al., IEEE Transactions on Electron Devices, 2022). No measured shift was compared for Ca.", "limits": "There is no silicon channel, gate metal or fixed charge, and the layer was put at the interface by hand. The potentials have no explicit long-range electrostatics. PET-MAD's energies favour large dipoles more than r²SCAN's do, so it probably exaggerates differences between layers. The slab's free faces can set its gap. The melt's height is fixed by an assumed volume for each oxide, which the added thickness mostly repeats.", "note": "This is one small glass. Its step scatters from glass to glass by 0.6 to 1.2 V, depending on the layer, so only the mean of many is a prediction. A state's shares are as the DFT code divides it among the atoms, and another division would give other shares.", "zero_of_the_shifts": "The blank only adds HfO₂ to HfO₂, which should shift nothing, yet its vacuum step lies 0.26 ± 0.05 V from that of the stack with no layer, for an unknown cause. So the zero of these shifts is unsure by about that much, and those from the blank were mostly more negative than the measured ones. This layer's mean shift is negative from the blank and positive from the stack with no layer, so the calculation doesn't show which way it moves a threshold.", "threshold_shift_of_all_cells_V": {"mean": -0.211, "standard_error": 0.076, "cells": 126, "mean_from_the_stack_with_no_layer": 0.06}, "r2SCAN": {"vacuum_step_hafnia_less_silica_eV": -1.839, "slab_gap_eV": 3.587, "highest_filled_state_shares": {"Si": 0.0, "O": 0.94, "Hf": 0.02, "Al": 0.02, "Ca": 0.02}, "lowest_empty_state_shares": {"Si": 0.0, "O": 0.4, "Hf": 0.59, "Al": 0.0, "Ca": 0.0}, "threshold_shift_V": -0.078, "largest_force_left_eV_per_angstrom": 0.085, "dopants": {"Al": {"effective_coordination_number": 3.89, "oxygen_bond_angstrom": 1.766, "share_of_its_oxygens_on_Si": 0.42, "share_of_its_oxygens_on_Hf": 0.47}, "Ca": {"effective_coordination_number": 5.12, "oxygen_bond_angstrom": 2.415, "share_of_its_oxygens_on_Si": 0.33, "share_of_its_oxygens_on_Hf": 0.58}}, "Si_O_Si_bridges": 43, "oxygens_on_one_Si": 10, "O_O_bonds": 0}, "structure_from_the_learned_potentials": {"cell_angstrom": [10.5, 10.5, 28.0], "elements": "Si Si O O Si O Si O O O O O Si O O O Si O O O O Si O O Si O O O O O Si O O O O O O Si O O Si O O O Si O O O O O O Si O Si O O O Si O Si Si O Si Si Si Si Si O Si O Si O O O O Hf O Hf O O Hf O O Hf Hf Hf O Hf Hf O Hf O O O O O O O O Hf Hf O O O Hf Hf O Hf O O O O O Hf O O Hf Hf O O O Hf O O O O O Hf O O O Hf Hf O O O O Hf Hf Hf O O O O O O Al O Al O Al O O Ca O O O Al Al O Ca O Al", "tags": "1110110010101001010011110011100110001110111001110010000001111010000001102221222211111211211112222121222122122211211222111121112111222122112121211111111111111111111", "positions_angstrom": [[8.851, 7.178, 14.559], [9.333, 4.143, 11.192], [8.315, 5.564, 14.487], [8.092, 8.083, 7.516], [0.129, 2.623, 8.901], [5.354, 8.044, 12.602], [3.524, 4.917, 7.542], [3.116, 3.634, 6.597], [3.567, 0.495, 10.508], [4.098, 6.416, 5.05], [4.145, 3.165, 11.091], [0.769, 2.7, 5.621], [0.96, 0.312, 14.145], [2.774, 8.664, 6.02], [2.64, 6.227, 7.183], [7.706, 1.535, 9.412], [5.498, 5.743, 5.682], [10.317, 3.874, 9.912], [1.29, 6.825, 5.094], [4.812, 10.078, 5.614], [4.285, 8.483, 10.18], [4.498, 4.598, 10.371], [1.321, 7.367, 11.554], [0.457, 1.04, 12.752], [6.309, 0.128, 5.808], [5.06, 5.32, 7.188], [6.502, 7.097, 10.31], [7.765, 8.296, 14.261], [3.474, 4.638, 9.115], [6.863, 2.955, 7.251], [2.055, 2.389, 6.577], [5.155, 1.954, 9.005], [2.365, 0.985, 14.725], [10.346, 6.828, 7.435], [1.585, 2.335, 8.135], [8.13, 5.674, 8.529], [10.445, 9.513, 11.263], [7.549, 1.627, 11.029], [8.551, 0.586, 11.743], [6.619, 6.899, 5.626], [10.158, 0.565, 11.401], [10.469, 1.37, 9.993], [1.788, 9.02, 9.55], [3.594, 10.123, 8.049], [2.75, 7.057, 5.789], [8.418, 5.478, 11.037], [4.342, 5.968, 11.233], [9.812, 7.637, 9.67], [6.418, 1.572, 5.049], [9.166, 7.465, 5.194], [8.149, 3.054, 11.437], [3.431, 10.082, 6.443], [10.021, 4.987, 5.684], [7.791, 7.989, 5.909], [2.642, 0.963, 6.079], [6.151, 4.342, 5.075], [6.517, 0.387, 7.393], [5.108, 7.441, 11.138], [1.394, 9.251, 13.852], [3.302, 9.631, 9.579], [4.657, 1.709, 10.535], [9.66, 3.036, 7.604], [7.239, 5.694, 9.94], [9.029, 7.041, 8.355], [10.364, 6.546, 5.824], [6.956, 3.012, 5.618], [6.589, 1.735, 8.278], [8.534, 3.008, 5.222], [9.867, 3.431, 6.029], [10.222, 4.194, 12.508], [0.612, 8.295, 10.448], [7.341, 9.453, 5.356], [5.898, 7.393, 22.945], [8.29, 9.142, 20.938], [3.09, 0.392, 22.893], [5.109, 4.036, 17.163], [5.569, 2.143, 21.134], [9.707, 0.389, 21.423], [5.897, 0.393, 22.945], [3.04, 9.144, 20.936], [0.168, 7.632, 17.567], [6.559, 5.777, 17.11], [9.383, 3.93, 19.288], [2.8, 2.181, 18.857], [0.1, 3.86, 17.505], [7.041, 9.142, 22.523], [0.492, 4.394, 15.267], [7.984, 2.039, 18.76], [4.456, 7.393, 21.418], [4.116, 1.988, 17.097], [2.757, 9.188, 18.853], [8.894, 4.944, 17.082], [5.652, 10.071, 14.873], [5.569, 5.642, 21.133], [3.04, 2.144, 20.936], [0.648, 0.39, 22.949], [3.04, 5.646, 20.936], [5.147, 7.516, 15.454], [8.338, 3.894, 22.897], [7.884, 5.497, 18.834], [1.793, 5.64, 22.523], [5.897, 3.894, 22.947], [0.318, 9.141, 21.135], [6.886, 7.322, 19.026], [7.043, 5.642, 22.524], [1.793, 2.14, 22.523], [1.432, 9.18, 17.147], [7.042, 2.142, 22.524], [0.648, 3.891, 22.951], [3.088, 3.893, 22.891], [4.005, 5.778, 17.323], [1.298, 5.788, 17.195], [8.29, 2.144, 20.939], [5.385, 7.458, 17.465], [9.585, 7.29, 15.955], [3.09, 7.393, 22.894], [9.705, 7.39, 21.424], [4.457, 3.894, 21.419], [1.621, 0.458, 18.97], [7.003, 1.447, 17.016], [6.668, 9.135, 17.276], [2.71, 5.715, 18.867], [0.318, 5.641, 21.137], [6.811, 0.325, 19.225], [1.632, 7.466, 19.082], [9.415, 7.285, 19.141], [0.317, 2.141, 21.138], [5.502, 0.3, 17.612], [4.109, 3.853, 19.168], [1.58, 3.916, 18.955], [0.649, 7.39, 22.948], [1.794, 9.139, 22.522], [9.706, 3.89, 21.424], [4.154, 7.443, 19.263], [8.339, 7.393, 22.898], [8.339, 0.391, 22.896], [1.508, 2.203, 17.072], [7.97, 9.099, 18.876], [4.457, 0.394, 21.42], [0.152, 0.433, 17.496], [5.568, 9.144, 21.132], [9.495, 2.159, 17.353], [8.29, 5.645, 20.938], [9.36, 9.338, 17.419], [10.086, 6.841, 13.526], [10.331, 0.396, 15.324], [1.218, 7.573, 13.278], [6.758, 3.752, 18.653], [7.535, 4.884, 15.919], [2.159, 6.71, 14.5], [2.791, 2.268, 15.826], [6.084, 4.55, 9.919], [4.158, 0.47, 19.262], [7.834, 0.038, 15.364], [6.315, 3.714, 15.659], [5.999, 1.344, 11.417], [4.084, 9.214, 17.334], [5.961, 8.463, 14.206], [2.051, 5.324, 15.55], [3.212, 3.964, 15.685], [3.321, 9.023, 15.202], [9.417, 0.455, 19.28], [10.034, 5.022, 13.956]]}, "structure_after_r2SCAN": {"cell_angstrom": [10.5, 10.5, 28.0], "elements": "Si Si O O Si O Si O O O O O Si O O O Si O O O O Si O O Si O O O O O Si O O O O O O Si O O Si O O O Si O O O O O O Si O Si O O O Si O Si Si O Si Si Si Si Si O Si O Si O O O O Hf O Hf O O Hf O O Hf Hf Hf O Hf Hf O Hf O O O O O O O O Hf Hf O O O Hf Hf O Hf O O O O O Hf O O Hf Hf O O O Hf O O O O O Hf O O O Hf Hf O O O O Hf Hf Hf O O O O O O Al O Al O Al O O Ca O O O Al Al O Ca O Al", "tags": "1110110010101001010011110011100110001110111001110010000001111010000001102221222211111211211112222121222122122211211222111121112111222122112121211111111111111111111", "positions_angstrom": [[8.803, 7.328, 14.27], [9.312, 4.104, 11.167], [8.247, 5.727, 14.212], [8.092, 8.083, 7.516], [0.118, 2.59, 8.869], [5.274, 8.122, 12.419], [3.524, 4.917, 7.542], [3.116, 3.634, 6.597], [3.571, 0.428, 10.516], [4.098, 6.416, 5.05], [4.119, 3.118, 11.081], [0.769, 2.7, 5.621], [0.913, 0.417, 13.944], [2.774, 8.664, 6.02], [2.64, 6.227, 7.183], [7.707, 1.566, 9.407], [5.498, 5.743, 5.682], [10.298, 3.808, 9.906], [1.29, 6.825, 5.094], [4.812, 10.078, 5.614], [4.202, 8.383, 10.029], [4.485, 4.544, 10.356], [1.414, 7.395, 11.419], [0.445, 1.125, 12.545], [6.309, 0.128, 5.808], [5.06, 5.32, 7.188], [6.46, 7.054, 10.231], [7.736, 8.46, 13.965], [3.459, 4.608, 9.106], [6.863, 2.955, 7.251], [2.055, 2.389, 6.577], [5.145, 1.923, 8.999], [2.316, 1.096, 14.503], [10.346, 6.828, 7.435], [1.585, 2.335, 8.135], [8.13, 5.674, 8.529], [10.424, 9.474, 11.236], [7.531, 1.604, 11.017], [8.512, 0.514, 11.69], [6.619, 6.899, 5.626], [10.109, 0.526, 11.282], [10.398, 1.284, 9.863], [1.724, 9.089, 9.457], [3.594, 10.123, 8.049], [2.75, 7.057, 5.789], [8.373, 5.422, 11.015], [4.33, 5.921, 11.208], [9.793, 7.628, 9.666], [6.418, 1.572, 5.049], [9.166, 7.465, 5.194], [8.162, 2.997, 11.496], [3.431, 10.082, 6.443], [10.021, 4.987, 5.684], [7.791, 7.989, 5.909], [2.642, 0.963, 6.079], [6.151, 4.342, 5.075], [6.517, 0.387, 7.393], [5.048, 7.402, 11.015], [1.35, 9.363, 13.67], [3.265, 9.61, 9.54], [4.637, 1.666, 10.522], [9.66, 3.036, 7.604], [7.21, 5.65, 9.905], [9.029, 7.041, 8.355], [10.364, 6.546, 5.824], [6.956, 3.012, 5.618], [6.589, 1.735, 8.278], [8.534, 3.008, 5.222], [9.867, 3.431, 6.029], [10.243, 4.218, 12.445], [0.613, 8.302, 10.367], [7.341, 9.453, 5.356], [5.711, 7.566, 22.648], [8.103, 9.315, 20.641], [2.903, 0.566, 22.596], [4.976, 4.198, 16.849], [5.382, 2.316, 20.838], [9.52, 0.562, 21.127], [5.71, 0.567, 22.649], [2.854, 9.317, 20.639], [0.051, 7.813, 17.305], [6.45, 5.956, 16.824], [9.222, 4.101, 18.999], [2.667, 2.354, 18.569], [-0.019, 4.021, 17.212], [6.854, 9.315, 22.226], [0.445, 4.558, 15.098], [7.852, 2.222, 18.456], [4.269, 7.566, 21.122], [4.02, 2.145, 16.82], [2.625, 9.366, 18.549], [8.765, 5.089, 16.78], [5.596, 10.213, 14.56], [5.382, 5.815, 20.836], [2.853, 2.317, 20.64], [0.461, 0.563, 22.652], [2.853, 5.819, 20.64], [5.111, 7.675, 15.19], [8.151, 4.067, 22.601], [7.75, 5.669, 18.534], [1.606, 5.813, 22.227], [5.71, 4.067, 22.65], [0.131, 9.315, 20.839], [6.735, 7.495, 18.75], [6.856, 5.815, 22.227], [1.606, 2.314, 22.227], [1.309, 9.355, 16.887], [6.855, 2.315, 22.227], [0.461, 4.064, 22.655], [2.901, 4.066, 22.595], [3.866, 5.956, 17.011], [1.19, 5.981, 16.958], [8.103, 2.317, 20.642], [5.268, 7.628, 17.19], [9.518, 7.436, 15.672], [2.903, 7.566, 22.598], [9.518, 7.564, 21.127], [4.27, 4.067, 21.123], [1.482, 0.639, 18.701], [6.886, 1.614, 16.714], [6.548, 9.307, 16.993], [2.574, 5.896, 18.581], [0.131, 5.814, 20.84], [6.667, 0.509, 18.935], [1.487, 7.652, 18.827], [9.26, 7.44, 18.846], [0.13, 2.314, 20.842], [5.387, 0.469, 17.335], [3.96, 4.035, 18.874], [1.438, 4.084, 18.669], [0.462, 7.564, 22.652], [1.607, 9.313, 22.226], [9.518, 4.064, 21.128], [4.0, 7.612, 18.965], [8.152, 7.566, 22.601], [8.152, 0.564, 22.599], [1.406, 2.36, 16.786], [7.832, 9.271, 18.578], [4.27, 0.567, 21.124], [0.032, 0.597, 17.232], [5.381, 9.317, 20.836], [9.382, 2.327, 17.064], [8.103, 5.818, 20.642], [9.243, 9.496, 17.144], [10.062, 6.967, 13.276], [10.257, 0.538, 15.079], [1.206, 7.687, 13.111], [6.612, 3.918, 18.348], [7.412, 5.069, 15.623], [2.136, 6.86, 14.33], [2.7, 2.419, 15.56], [6.069, 4.49, 9.9], [4.01, 0.633, 18.972], [7.74, 0.256, 15.048], [6.195, 3.902, 15.359], [5.987, 1.316, 11.399], [3.97, 9.389, 17.03], [5.944, 8.598, 13.953], [2.023, 5.492, 15.37], [3.14, 4.104, 15.44], [3.358, 9.23, 14.857], [9.261, 0.626, 18.986], [9.995, 5.178, 13.785]]}, "run_times": ["melt and quench of 2 cells with the learned potential PET-MAD, 64 runs (163 atoms): 1,989 to 5,285 s each on 4 vCPUs (AMD EPYC, Intel Xeon).", "r²SCAN relaxation, 127 runs (163 atoms): 100 to 832 s each on 16 vCPUs (AMD EPYC, Intel Xeon).", "HSE06 single point, 4 runs (163 atoms): 403 to 799 s each on 16 vCPUs (AMD EPYC, Intel Xeon)."]}